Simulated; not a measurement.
{"formula": "TlTe2O6", "space_group": "Fd-3m", "property": "orbital make-up of the electronic states", "method": {"name": "r²SCAN, with Löwdin's projections of the states", "program": "our DFT code", "known_error": "In our tests on 61 crystals, our DFT code and VASP agreed within 0.05 eV on a centre and 1 point on a share nine times in ten, but another choice of orbitals often changes a share by 10 to 60% of itself, and typically moves a centre by 0.1 eV, or by 0.3 for an early metal's d and 0.7 for a metal's p."}, "notes": ["Our DFT code projects the states on free atoms' orbitals, made orthogonal by Löwdin's method, and our own script averages over energy, so counts and shares are approximate.", "A shell's centre is the mean energy of the middle 80% of its filled states, over all its element's atoms, and its marks are the means around their 10% and 90% points. Its count includes its share of the bonds, so a formally empty shell has one too.", "What a shell has below the lowest energy that is counted, as in the 2s bands of N, O and F, is left out, so its count can be short.", "Energies are from the Fermi level, and states are counted down to −12 eV, or −17 for Tl 6s and Te 5s. A shell may have gaps between its marks, so its centre is a mean and needn't be a level. Weight in a distant band can pull a mark far out, and the centre too.", "Densities of states are of both spins, and are converged to about 5%, except beside narrow peaks and in dips. Those at the Fermi level are averaged over about 0.1 eV, so beside a steep edge they take in its tail.", "The rest of the states lies in shells that aren't named, such as most elements' outer s, or in no orbital, as between the atoms.", "These states are calculated without spin–orbit coupling, which would split Te 5p and Tl 6p."], "caution": "The crystal's structure or ground state is in some doubt; see the notes after the results.", "structure": {"origin_choice": 2, "cell": {"a": 10.394}, "sites": [["Tl", "8a", 0.125, 0.125, 0.125], ["Te", "16d", 0.5, 0.5, 0.5], ["O", "48f", 0.4317, 0.125, 0.125]], "relaxed_in": "r²SCAN", "starting_structure": "a calculated one from the Alexandria database"}, "values": {"filled_shells": {"Tl 6s": {"electrons_per_atom": 2.0, "centre_eV": -5.33, "lower_mark_eV": -6.5, "upper_mark_eV": -3.5}, "Tl 6p": {"electrons_per_atom": 0.4, "centre_eV": -4.97, "lower_mark_eV": -6.7, "upper_mark_eV": -3.6}, "Te 5s": {"electrons_per_atom": 0.9, "centre_eV": -11.03, "lower_mark_eV": -14.0, "upper_mark_eV": -1.0}, "Te 5p": {"electrons_per_atom": 1.2, "centre_eV": -8.1, "lower_mark_eV": -9.8, "upper_mark_eV": -5.4}, "O 2p": {"electrons_per_atom": 4.8, "centre_eV": -4.87, "lower_mark_eV": -8.3, "upper_mark_eV": -3.2}}, "states_at_the_fermi_level_per_eV_per_atom": 0.034, "mean_states_per_eV_per_atom_in_ranges_from_the_fermi_level": {"−1.5 to 0 eV": 0.062, "−0.3 to 0 eV": 0.058, "0 to 0.3 eV": 0.027, "0 to 1.5 eV": 0.15}, "shares_at_the_fermi_level_percent": {"O 2p": 48, "Te 5s": 33, "Te 5p": 6, "Tl 6p": 1, "the rest": 12}, "states_at_the_fermi_level_per_eV_per_atom_of_its_element": {"Tl 6s": 0.0, "Tl 6p": 0.003, "Te 5s": 0.051, "Te 5p": 0.009, "O 2p": 0.024}}, "ground_state": {"method": "r²SCAN", "program": "our DFT code", "energy_above_hull_meV_per_atom": 24, "magnetic_order": "none"}, "notes_on_the_results": {"notes": ["Within 1.5 eV of the Fermi level the density of states, per eV and atom and averaged over about 0.1 eV, is highest (0.33) at +1.35 eV. Within 1.5 eV of the Fermi level it is lowest (0.021) at +0.05 eV.", "The remaining notes are on the crystal's structure and ground state.", "The crystal lies 24 meV per atom above another structure of this formula, one built by analogy with a form of KTe₂O₆, in space group C2/m.", "The ground state's bands, in r²SCAN, touch or overlap only slightly, and that functional can close a real gap."]}, "run_times": {"this_property": ["Our DFT code, r²SCAN single point with density of states (18 atoms, 5×5×5 k-mesh, 11×11×11 k-mesh for the density of states): 11 s on 16 vCPUs (AMD EPYC)."]}}